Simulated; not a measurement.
{"formula": "RbTl2USe4", "space_group": "P2/m", "property": "effective masses", "method": {"name": "r²SCAN+rVV10 without spin–orbit coupling or phonons, as the bare bands' conductivity masses, averaged over each edge's carriers at 300 K", "program": "The DFT code and BoltzTraP2 26.3.1"}, "notes": ["A carrier's mass is the harmonic mean over directions.", "The distance to the next band is the least at one k-point, among the states within 0.1 eV of the edge.", "The moments are held in their order, which a real crystal may have lost at 300 K. Another order, even of nearly the same energy, can halve or double a heavy mass.", "Values are capped at 50 mₑ. A heavier mass is only rough, and the interpolation's noise can make it far too light.", "In reality an actinide's 5f bands are much changed by spin–orbit coupling and by correlation, which are left out, so the figures for any edge that is made of them are only a rough guide.", "The remaining notes are on the crystal's structure and ground state.", "A partly filled 5f shell has several states in r²SCAN, and a calculation can end in one that is up to 0.1 eV per atom above the lowest, with another gap and another ranking of the magnetic orders.", "The ground state's moments on uranium are the spins alone, without the orbital moments that spin–orbit coupling brings. The real moments on uranium, and their order, may be quite different, or they may vanish.", "r²SCAN puts the filled 5f levels of uranium too high and the empty ones too low, so the real gap may be much wider than r²SCAN's.", "The ground state's two gaps alone don't show whether spin–orbit coupling has inverted the bands.", "With spin–orbit coupling a gap in r²SCAN+rVV10 is usually too narrow, unless the bands are inverted, so it needn't be nearer the real one than the gap without.", "r²SCAN+rVV10 can choose the wrong magnetic order, or give one to a crystal that really has none."], "caution": "Some of these results are doubtful; see the notes after them.", "structure": {"cell": {"a": 7.83, "b": 4.29, "c": 7.993, "beta": 108.74}, "sites": [["Rb", "1a", 0, 0, 0], ["Tl", "1e", 0.5, 0.5, 0], ["Tl", "1g", 0.5, 0, 0.5], ["U", "1f", 0, 0.5, 0.5], ["Se", "2m", 0.212, 0, 0.7018], ["Se", "2n", 0.2181, 0.5, 0.3031]], "relaxed_in": "r²SCAN+rVV10", "starting_structure": "a calculated one from the Alexandria database"}, "values": {"electron_mass_mₑ": 7.5, "electron_masses_by_direction_mₑ": {"along b": 3.0, "normal to the bc plane": 17, "along c": "over 50"}, "electron_density_of_states_mass_mₑ": 11, "effective_density_of_conduction_states_at_300_K_per_cm3": 9.2e+20, "distance_to_the_next_conduction_band_of_its_spin_eV": 0.0, "hole_mass_mₑ": 1.3, "hole_masses_by_direction_mₑ": {"at 9° from a": 0.71, "along b": 1.4, "at 9° from the normal to the ab plane": 7.4}, "hole_density_of_states_mass_mₑ": 1.8, "effective_density_of_valence_states_at_300_K_per_cm3": 6.3e+19, "distance_to_the_next_valence_band_of_its_spin_eV": 0.01}, "ground_state": {"method": "r²SCAN+rVV10", "program": "dft", "energy_above_hull_meV_per_atom": 66, "magnetic_order": "antiferromagnetic"}, "notes_on_the_results": {"notes": ["Electrons: 3.04 mₑ along b, 16.6 normal to the bc plane and 86 along c, with a harmonic mean of 7.49. Their density-of-states mass, with all bands and valleys, is 11.0 mₑ. At the edge's own wavevector, the next band of its spin lies 0.17 eV higher. Among the states within 0.1 eV of the edge, that vertical distance falls to zero.", "The gap of these bands, 0.43 eV, is well under HSE06's, 1.08, so their edges may be other states than the real ones, or have other shapes.", "The magnetic cell is twice as large as the crystal's primitive cell. That folds the bands, so the next band can be the same one, brought from another wavevector."], "on_the_method": {"known_error": "We have no test on magnets or on bands as narrow as its electrons', whose masses depend strongly on the functional, and whose real carriers often hop as small polarons."}}, "run_times": {"this_property": ["r²SCAN+rVV10 single point with band energies, 6 runs (16 atoms, 192 k-points, spin-polarised): from 28 s (bands at 37 k-points) to 3.5 min (bands at 320 k-points) on 16 vCPUs, summing to 9.7 min.", "BoltzTraP2, band interpolation and Boltzmann transport (16 atoms, 8 bands, 520 irreducible k-points): 5 s on 4 vCPUs (AMD EPYC).", "Together these used 2.6 vCPU-hours."]}}